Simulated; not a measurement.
{"formula": "Sc4Co3Sb4", "space_group": "Pm", "property": "Mössbauer parameters", "of": {"nucleus": "121Sb"}, "method": {"name": "r²SCAN", "program": "dft", "known_error": "In our tests its isomer shifts missed 16 measured ones by 0.5 mm/s on average, and its quadrupole couplings missed 83 measured ones of various elements, three of them Sb's, by 10% in the median."}, "notes": ["The parameters are for atoms at rest. Velocities are for the γ ray of 37.13 keV. The coupling is eQVzz, for the ground level's tabulated quadrupole moment Q of −543 mb (Stone, IAEA, INDC(NDS)-0833, 2021). A site's number counts its element's sites in the structure's order.", "The hyperfine field rests on the calculated magnetic order, leaves out its orbital and dipolar parts, and isn't given as a value. At Sb in Pd₂MnSb it was 15% too large (Phys. Rev. C 13, OSTI 7362589).", "The isomer shift is against InSb, from the density at the nucleus by a straight line that is fitted to the measured shifts of 16 sites. In our tests that line put InSb itself at +0.47 mm/s, and not at zero. How well it ranks similar crystals hasn't been tested.", "Spin–orbit coupling is left out, which can move the gradients at and beside Sb. In our tests it moved some heavy elements' by next to nothing, and Bi's in Bi₂Se₃ by over half.", "The gradients are those of the magnetic state, whose order, uneven filling of the orbitals or slight distortion can give a site a gradient or an asymmetry that the structure's symmetry forbids.", "The remaining notes are on the crystal's structure and ground state.", "r²SCAN puts the magnetic metals Cr, Fe and Co too low in energy beside many of their compounds, so one that has been made can seem unstable, most of all where that element is among its competing phases.", "r²SCAN can give a metal moments that are too large, or that the real one lacks, and can choose the wrong order."], "structure": {"cell": {"a": 6.907, "b": 4.286, "c": 7.28, "beta": 90.41}, "sites": [["Sc", "1a", 0, 0, 0], ["Sc", "1a", 0.4929, 0, 0.9455], ["Sc", "1b", 0.0035, 0.5, 0.4557], ["Sc", "1b", 0.5052, 0.5, 0.5018], ["Co", "1a", 0.1472, 0, 0.6572], ["Co", "1a", 0.6396, 0, 0.2951], ["Co", "1b", 0.3618, 0.5, 0.1545], ["Sb", "1a", 0.2661, 0, 0.3234], ["Sb", "1a", 0.7739, 0, 0.6363], ["Sb", "1b", 0.2364, 0.5, 0.818], ["Sb", "1b", 0.7405, 0.5, 0.1273]], "relaxed_in": "r²SCAN", "starting_structure": "a calculated one from the Alexandria database"}, "values": {"sites": {"Sb1": {"isomer_shift_mm_per_s": 2.7, "quadrupole_coupling_mm_per_s": -1.19, "Vzz_1e21_V_per_m2": 2.72, "asymmetry": 0.5, "Vzz_axis": "at 63° to its shortest bond (to Co)", "contact_hyperfine_field_T": null}, "Sb2": {"isomer_shift_mm_per_s": 1.86, "quadrupole_coupling_mm_per_s": -2.97, "Vzz_1e21_V_per_m2": 6.78, "asymmetry": 0.41, "Vzz_axis": "at 46° to its shortest bond (to Co)", "contact_hyperfine_field_T": null}, "Sb3": {"isomer_shift_mm_per_s": 2.51, "quadrupole_coupling_mm_per_s": 1.87, "Vzz_1e21_V_per_m2": -4.27, "asymmetry": 0.57, "Vzz_axis": "along b", "contact_hyperfine_field_T": null}, "Sb4": {"isomer_shift_mm_per_s": 2.07, "quadrupole_coupling_mm_per_s": -1.36, "Vzz_1e21_V_per_m2": 3.1, "asymmetry": 0.08, "Vzz_axis": "towards a neighbouring Co", "contact_hyperfine_field_T": null}}, "mean_isomer_shift_mm_per_s": 2.29}, "ground_state": {"method": "r²SCAN", "program": "dft", "energy_above_hull_meV_per_atom": 98, "magnetic_order": "ferromagnetic"}, "notes_on_the_results": {"notes": ["At Sb1 the calculation gives a contact hyperfine field of +19.8 T, counted as positive along the crystal's net spin moment.", "At Sb2 the calculation gives a contact hyperfine field of +12.2 T, counted as positive along the crystal's net spin moment.", "At Sb3 the calculation gives a contact hyperfine field of +18.1 T, counted as positive along the crystal's net spin moment.", "At Sb4 the calculation gives a contact hyperfine field of +11.9 T, counted as positive along the crystal's net spin moment.", "By Löwdin's projections, Sb2's valence shell holds 1.58 s and 4.03 p electrons, of which the p orbital along the axis of Vzz holds 1.30 electrons, and the two across it 1.36 each on average; Sb3's valence shell holds 1.54 s and 4.01 p electrons, of which the p orbital along the axis of Vzz holds 1.34 electrons, and the two across it 1.34 each on average; Sb4's valence shell holds 1.57 s and 4.01 p electrons, of which the p orbital along the axis of Vzz holds 1.32 electrons, and the two across it 1.35 each on average. These counts move charge from anions to cations, so they compare only between sites with like neighbours, and to about 0.03 electron. In our tests an imbalance of under 0.2 electron followed the gradient poorly. In a few test crystals an s electron was worth about −19 mm/s of shift, and a p electron +1."]}, "run_times": {"this_property": ["r²SCAN single point with electric field gradients, 2 runs (11 atoms, spin-polarised): 1.8 min (400 k-points) and 3.5 min (900 k-points) on 16 vCPUs (AMD EPYC).", "r²SCAN single point (11 atoms, 432 k-points, spin-polarised): 2.4 min on 16 vCPUs (AMD EPYC).", "Together these used 2.0 vCPU-hours."]}}